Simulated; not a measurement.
{"formula": "Ba2Nb6O15(TeO3)2", "space_group": "C2/m", "property": "surface energy and band edges", "of": {"face": "(2 0 -1)", "termination": "half a plane of O, with O at 0.46 Å beneath it as cut"}, "method": {"name": "r²SCAN on a slab, with HSE06 for the band edges that are marked so", "program": "dft", "known_error": "In our tests on ten faces, ionisation energies were on average 0.4 eV off in HSE06 and 0.8 in r²SCAN, and up to 1.1 and 1.7 too low (MgO), and seven faces' affinities 0.3 and 0.4 eV off on average, and up to 0.9 and 1.2; the surface energy is untested."}, "notes": ["The band edges are the crystal's own, and leave out the face's states in the gap.", "The cut leaves half of one plane on each side, and a face that ends in a whole plane can have very different values.", "The cut breaks 8.8 Ba–O (2.81 to 3.15 Å) and 8.8 Nb–O (2.01 to 2.20 Å) bonds per nm², for the two new faces together.", "The slab is bare and stoichiometric. A learned potential (PET-OMat) chose its cut and starting positions, from which r²SCAN relaxed it, with its middle held. A reconstruction may have been missed.", "The values leave out spin–orbit coupling.", "The remaining notes are on the crystal's structure and ground state.", "The gap in r²SCAN is typically 20 to 30% too narrow, by our tests."], "caution": "Some of these results are doubtful; see the notes after them.", "values": {"surface_energy_J_per_m2": 0.73, "ionisation_energy_eV": 7.72, "electron_affinity_eV": 4.97, "ionisation_energy_hse06_eV": 8.47, "electron_affinity_hse06_eV": 4.79, "gap_at_face_eV": 2.47, "filled_surface_states_above_valence_top_eV": 0.28, "tensile_surface_stress_averaged_over_directions_N_per_m": 0.0, "outer_atoms_move_out_from_slab_middle_A": {"O": 0.3}}, "structure": {"cell": {"a": 16.757, "b": 5.705, "c": 9.645, "beta": 96.78}, "sites": [["Ba", "4i", 0.1393, 0, 0.5285], ["Nb", "4i", 0.0982, 0, 0.9155], ["Nb", "4i", 0.3234, 0, 0.8308], ["Nb", "4i", 0.4808, 0, 0.3369], ["Te", "4i", 0.2746, 0, 0.2493], ["O", "2a", 0, 0, 0], ["O", "4h", 0, 0.2788, 0.5], ["O", "4i", 0.2095, 0, 0.8496], ["O", "4i", 0.358, 0, 0.3975], ["O", "4i", 0.4183, 0, 0.7209], ["O", "8j", 0.0659, 0.2408, 0.7788], ["O", "8j", 0.145, 0.2489, 0.0535], ["O", "8j", 0.2183, 0.2407, 0.331]], "relaxed_in": "r²SCAN", "starting_structure": "a measured one from the Crystallography Open Database", "slab": {"atoms": 93, "thickness_A": 20.1, "surface_cell": {"a": 5.71, "b": 12.34, "gamma": 76.6}}}, "ground_state": {"method": "r²SCAN", "program": "dft", "energy_above_hull_meV_per_atom": 0, "magnetic_order": "none"}, "notes_on_the_results": {"notes": ["Relaxing moves O atoms by up to 1.4 Å, so the values are of a face that has rearranged, and may no longer end as it was cut.", "The surface stress isn't converged with thickness: a thinner slab gives 0.5 N/m.", "Another cut of this face gives 0.68 J/m²."]}, "run_times": {"this_property": ["The learned potential PET-OMat, first guess at the structure, which DFT may not use (31 atoms): 11 s on 4 vCPUs (AMD EPYC).", "The learned potential PET-OMat, screening and relaxations of candidate slabs, 4 runs: from 7.0 min (at most 200 atoms, 1 face) to 26 min (at most 128 atoms, 15 faces) on 16 vCPUs (AMD EPYC), summing to 51 min.", "r²SCAN relaxation in a fixed cell, 8 runs (cell with vacuum): from 44 s (62 atoms, 6 k-points, 9 steps) to 4.2 min (186 atoms, 4 k-points, 9 steps) on 16 vCPUs, summing to 16 min.", "r²SCAN single point, 13 runs: from 12 s (62 atoms, 3 k-points, cell with vacuum) to 96 s (186 atoms, 4 k-points, cell with vacuum) on 16 vCPUs (AMD EPYC), summing to 9.3 min.", "r²SCAN single point, 3 runs (31 atoms): from 30 s (32 k-points) to 35 s (36 k-points) on 4 vCPUs (AMD EPYC), summing to 98 s.", "r²SCAN single point with band energies, 4 runs (cell with vacuum): from 1.8 min (93 atoms, 8 k-points, bands at 22 k-points) to 4.1 min (155 atoms, 6 k-points, bands at 17 k-points) on 16 vCPUs (AMD EPYC), summing to 12 min.", "r²SCAN single point with band energies, 2 runs (31 atoms, bands at 1 k-point): 17 s (16 k-points) and 26 s (30 k-points) on 4 vCPUs (AMD EPYC).", "HSE06 single point with band energies (31 atoms, 30 k-points, bands at 5 k-points): 46 s on 32 vCPUs (AMD EPYC).", "HSE06 single point, 4 runs (cell with vacuum): from 73 s (62 atoms, 3 k-points) to 3.8 min (124 atoms, 2 k-points) on 16 vCPUs (AMD EPYC), summing to 10 min.", "Together these used 27 vCPU-hours.", "These runs were for 4 cuts of its faces together."]}}